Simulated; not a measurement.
{"formula": "Ba4As2I", "space_group": "R-3m", "property": "Bader charges", "method": {"name": "r²SCAN+rVV10, with Bader's analysis of the density", "program": "our DFT code", "known_error": "In our tests on over 100 crystals, our DFT code's and VASP's mean charges of an element differed by 0.01 e in the median, and by about 0.3 e at most, in perchlorates, where our DFT code's match a calculation with all the electrons."}, "notes": ["Sites are numbered by element in the order of the structure's list, and are given only where an element's atoms differ by 0.05 e or more.", "A Bader charge is not an oxidation state: in a salt it's usually smaller, and in an alloy it also counts how the atoms share the space.", "Our own script averages the atoms' charges, and gives any maximum of the density on a bond between two like atoms of a non-metal or metalloid to those atoms.", "The values leave out spin–orbit coupling."], "caution": "Some of these results are doubtful; see the notes after them.", "values": {"mean_charges_e": null}, "structure": {"cell": {"a": 4.773, "c": 49.198}, "sites": [["Ba", "6c", 0, 0, 0.1193], ["Ba", "6c", 0, 0, 0.2837], ["As", "6c", 0, 0, 0.4177], ["I", "3a", 0, 0, 0]], "relaxed_in": "r²SCAN+rVV10", "starting_structure": "a calculated one from the Alexandria database"}, "ground_state": {"method": "r²SCAN+rVV10", "program": "our DFT code", "energy_above_hull_meV_per_atom": 41, "magnetic_order": "ferromagnetic", "kind_of_order_is_decided_in_this_method": false}, "notes_on_the_results": {"notes": ["A run for this analysis departs from the ground state's: a moment differs by 0.29 μB. So one of the two isn't converged, or they are in different states. For that reason its figures, which follow, don't count as the crystal's values.", "Bader charges, in e, as each element's mean: Ba +1.15, As −1.90 and I −0.83.", "Where an element's atoms differ, their charges by site are: Ba1 +0.96 and Ba2 +1.35.", "The atoms' regions have mean volumes, in Å³, of: Ba 42.4, As 49.3 and I 55.3.", "The remaining notes are on the crystal's structure and ground state.", "The magnetic order is undecided, since no order with opposed spins was tried. DFT often gives a metal weak moments that the real one lacks, so this one's may not be real."]}, "run_times": {"this_property": ["Our DFT code, r²SCAN+rVV10 single point with Bader charges (7 atoms, 289 k-points, spin-polarised): 33 s on 16 vCPUs (Intel Xeon)."]}}